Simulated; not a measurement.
{"formula": "Ba2MgAs2", "space_group": "Cmc2_1", "property": "Raman spectrum", "method": {"name": "harmonic modes at Γ, from force constants by displacements in r²SCAN+rVV10, and Born charges and Raman tensors by perturbation theory in r²SCAN, with Placzek's formula for a powder's areas at 532 nm and 300 K, off resonance", "program": "The DFT code, with our own scripts for the modes, their symmetries and their areas", "known_error": "In our tests on 40 insulators, half of 110 measured Raman lines were met within 1.4%, and nine in ten within 7%; the line of largest area was the one that is measured strongest in 8 of 10 crystals (whose spectra we took from memory), and no efficiency was set against a measured one."}, "notes": ["Strongest means of largest area. Widths aren't calculated, and a narrow line may stand taller.", "Only a few kinds of bond are examined in naming a mode's motion, so it may also stretch others.", "Stability away from Γ wasn't calculated.", "The remaining notes are on the crystal's structure and ground state.", "The gap in r²SCAN+rVV10 is typically 20 to 30% too narrow, by our tests."], "caution": "Some of these results are doubtful; see the notes after them.", "structure": {"cell": {"a": 4.58, "b": 17.3, "c": 8.138}, "sites": [["Ba", "4a", 0, 0.0422, 0], ["Ba", "4a", 0, 0.2037, 0.3275], ["Mg", "4a", 0, 0.4072, 0.1411], ["As", "4a", 0, 0.168, 0.7135], ["As", "4a", 0, 0.4437, 0.8031]], "relaxed_in": "r²SCAN+rVV10", "starting_structure": "a calculated one from the Open Quantum Materials Database"}, "values": {"lines_allowed_by_symmetry": 27, "strongest_line_cm-1": 81, "strongest_line_percent_of_area": 31, "strongest_line_efficiency_1e-9_per_cm_per_sr": 1200, "total_efficiency_1e-9_per_cm_per_sr": 3800, "lines": [{"frequency_cm-1": 60, "symmetry": "A2", "area_percent_of_strongest": 10, "kinetic_energy_and_motion": "Ba 91%"}, {"frequency_cm-1": 60, "symmetry": "A1", "area_percent_of_strongest": 7, "kinetic_energy_and_motion": "Ba 67%, As 33%"}, {"frequency_cm-1": 64, "symmetry": "B1", "area_percent_of_strongest": 4, "kinetic_energy_and_motion": "Ba 92%"}, {"frequency_cm-1": 68, "symmetry": "B2", "area_percent_of_strongest": "<1", "kinetic_energy_and_motion": "Ba 74%, As 19%"}, {"frequency_cm-1": 78, "symmetry": "A1", "area_percent_of_strongest": 15, "kinetic_energy_and_motion": "Ba 91%"}, {"frequency_cm-1": 81, "symmetry": "A1", "area_percent_of_strongest": 100, "kinetic_energy_and_motion": "Ba 82%, As 18%"}, {"frequency_cm-1": 82, "symmetry": "A2", "area_percent_of_strongest": 21, "kinetic_energy_and_motion": "Ba 94%"}, {"frequency_cm-1": 99, "symmetry": "B2", "area_percent_of_strongest": "<1", "kinetic_energy_and_motion": "Ba 78%, As 20%"}, {"frequency_cm-1": 106, "symmetry": "B2", "area_percent_of_strongest": 11, "kinetic_energy_and_motion": "As 56%, Ba 40%"}, {"frequency_cm-1": 107, "symmetry": "A2", "area_percent_of_strongest": 4, "kinetic_energy_and_motion": "As 77%"}, {"frequency_cm-1": 113, "symmetry": "B2", "area_percent_of_strongest": 2, "kinetic_energy_and_motion": "Ba 92%"}, {"frequency_cm-1": 115, "symmetry": "B1", "area_percent_of_strongest": 10, "kinetic_energy_and_motion": "As 70%, Ba 21%"}, {"frequency_cm-1": 118, "symmetry": "A1", "area_percent_of_strongest": 26, "kinetic_energy_and_motion": "As 59%, Ba 38%"}, {"frequency_cm-1": 123, "symmetry": "A2", "area_percent_of_strongest": 3, "kinetic_energy_and_motion": "As 97%"}, {"frequency_cm-1": 128, "symmetry": "A1", "area_percent_of_strongest": 18, "kinetic_energy_and_motion": "As 62%, Ba 26%"}, {"frequency_cm-1": 129, "symmetry": "B1", "area_percent_of_strongest": 8, "kinetic_energy_and_motion": "As 76%, Ba 24%"}, {"frequency_cm-1": 131, "symmetry": "A1", "area_percent_of_strongest": 25, "kinetic_energy_and_motion": "As 79%, Ba 20%"}, {"frequency_cm-1": 142, "symmetry": "B2", "area_percent_of_strongest": 1, "kinetic_energy_and_motion": "As 77%, Ba 17%"}, {"frequency_cm-1": 149, "symmetry": "B2", "area_percent_of_strongest": 7, "kinetic_energy_and_motion": "As 77%, Ba 23%"}, {"frequency_cm-1": 151, "symmetry": "A1", "area_percent_of_strongest": 9, "kinetic_energy_and_motion": "As 77%"}, {"frequency_cm-1": 155, "symmetry": "B2", "area_percent_of_strongest": 4, "kinetic_energy_and_motion": "As 98%"}, {"frequency_cm-1": 171, "symmetry": "A1", "area_percent_of_strongest": 6, "kinetic_energy_and_motion": "Mg 74%, As 25%; stretches Mg–As"}, {"frequency_cm-1": 201, "symmetry": "B2", "area_percent_of_strongest": 3, "kinetic_energy_and_motion": "Mg 80%; stretches Mg–As"}, {"frequency_cm-1": 245, "symmetry": "B2", "area_percent_of_strongest": 2, "kinetic_energy_and_motion": "Mg 92%; stretches Mg–As"}, {"frequency_cm-1": 254, "symmetry": "A1", "area_percent_of_strongest": 18, "kinetic_energy_and_motion": "Mg 88%; stretches Mg–As"}, {"frequency_cm-1": 254, "symmetry": "B1", "area_percent_of_strongest": 4, "kinetic_energy_and_motion": "Mg 86%; stretches Mg–As"}, {"frequency_cm-1": 255, "symmetry": "A2", "area_percent_of_strongest": "<1", "kinetic_energy_and_motion": "Mg 87%; stretches Mg–As"}], "optical_modes_by_where_symmetry_allows_them": {"Raman": "5A2", "Raman and infrared": "9A1 + 4B1 + 9B2"}, "mean_electronic_permittivity": 8.02}, "ground_state": {"method": "r²SCAN+rVV10", "program": "dft", "energy_above_hull_meV_per_atom": 0, "magnetic_order": "none"}, "notes_on_the_results": {"notes": ["A spectrum might not resolve the strongest and the line at 82.0 cm⁻¹. As one line, they would have an efficiency of 1436 × 10⁻⁹ per cm and steradian, but only vibrations that symmetry makes equal count as one line here.", "In the vibration at 81 cm⁻¹, with the largest move of an atom taken as 0.1 Å, the first-order changes of length include 0.00 to +0.05 Å for Mg–As (2.70 to 2.90 Å long, and changing most at 2.82) and −0.07 to +0.02 Å for Ba–As (3.19 to 3.43 Å long, and changing most at 3.20).", "For the three strongest lines, the sites with at least 15% of the kinetic energy are: Ba2 (47%) and Ba1 (34%) in the A1 line at 81 cm⁻¹; As1 (46%) and Ba2 (28%) in the A1 line at 118 cm⁻¹; As2 (63%) and As1 (17%) in the A1 line at 131 cm⁻¹. An element's sites are numbered in the structure's order.", "With a least direct gap of only 1.31 eV in r²SCAN+rVV10, the Raman strengths are rough, and in our test a gap of 1.2 eV gave ZnO the wrong strongest line. They grow fast as a gap narrows, so any error in the gap shows in them, and a laser of 2.33 eV that is near the real gap, or above it, gives other strengths, by resonance.", "Polar modes are given at their transverse frequencies, with only the Raman area that is scattered within about 15 cm⁻¹ of those. Their longitudinal and oblique waves scatter at other frequencies, up to 277 cm⁻¹, and are left out of the lines, the total and the shares."]}, "run_times": {"this_property": ["r²SCAN+rVV10 finite-difference Γ-point phonons with their ground state (10 atoms, 80 k-points): 72 s on 16 vCPUs (AMD EPYC).", "r²SCAN DFPT permittivity and Born charges with their ground state (10 atoms, 80 k-points, further k-points of its own for the field's response): 56 s on 16 vCPUs (AMD EPYC).", "r²SCAN DFPT Raman tensors and χ⁽²⁾ with their ground state (10 atoms, 75 k-points, 405-point k-mesh for the density and further k-points of its own for the field's response): 8.1 min on 16 vCPUs (AMD EPYC).", "Together these used 2.7 vCPU-hours."]}}